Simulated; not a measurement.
{"formula": "Mg4Ta2O9", "space_group": "P-3c1", "property": "barrier to an ion's migration", "of": {"ion": "Mg", "charge": 2, "mechanism": "vacancy", "path": "the easiest"}, "method": {"name": "r²SCAN in a supercell, on paths from nudged elastic bands in the learned potential PET-MAD", "program": "The DFT code, with UPET 0.3.1 and ASE 3.30 for the paths", "known_error": "For doubly charged ions in crystals without moments we have compared only four barriers with measurements, which plain r²SCAN missed by 0.1 to 0.3 eV, three of them too low."}, "notes": ["The barrier is the least energy, above the lowest form of one isolated vacancy, at which the hops that were found join into an endless path. The energy to make the vacancy, its binding to other defects, and zero-point motion are left out.", "The supercell has 90 atoms and repeats every 8.9 Å, with the crystal's lattice held. The vacancy is made by removing Mg²⁺, against a uniform background charge, so no polaron goes with it.", "The potential's own figures, the hops' lengths and the size corrections come from structures that the learned potential PET-MAD relaxed and DFT didn't. The potential was trained on r²SCAN, and has no notion of charge.", "Each energy has its own size correction, for the strain between the defect and its periodic copies, which the potential finds in a cell of 270 atoms. By a sum over point charges, the charge's interaction with its copies makes the barrier too high by about 1.8 eV divided by the static permittivity, which wasn't calculated.", "An element's sites are numbered in the order in which the structure lists them.", "The search follows a limited number of forms and hops, and can miss a lower path.", "Fixed settings of the search for hops, unless a run says otherwise: BFGS relaxes the defect's forms to 0.015 eV/Å or for 150 steps, whichever comes first. Each hop is first relaxed halfway along, in up to 5 of the roomiest ways past the atoms in between. Only hops that may bear on a barrier, and a few more, get a band, by one of those ways. Another way gets one only if its middle lies below that band's top, so a lower way can be missed. A band starts with 5 to 9 images between its ends, and has springs of 1 eV/Å² and the improved tangent. FIRE moves it to 0.3 eV/Å or for 25 steps, and then, with its top image climbing and looser limits for the others, to 0.04 eV/Å or for 80 steps. A band that passes a resting place is split there. A top image that hasn't settled is then moved on its own, by BFGS. A hop is given up if its ends relax to other places, if over 0.12 eV/Å is left on its top image, or if an atom jumps over 2.2 Å between images. In a larger cell BFGS relaxes each form and saddle to 0.01 eV/Å or for 110 steps, with a saddle kept from moving along its unstable mode, or along its band if none is found. It counts as lost there if its fastest atom's distance to one of its 4 nearest neighbours changes by over 0.3 Å. Any band still running 120 minutes into the search is stopped, and so is any relaxation at 180 minutes.", "Fixed settings of the denser bands in PET-MAD: up to 12 hops that still have no saddle, and may decide the easiest path or the barrier that was asked for, get such bands from two starts, and keep the lower. Those have 7 to 35 images between their ends, whatever number the run has set, and springs of 5 eV/Å². FIRE moves them whole for up to 250 steps, and only then do their top images climb, by BFGS. They are given up 220 minutes into the search, and in this potential the search's other two limits on time are 180 minutes longer than usual.", "Fixed settings of DFT's correction of a hop: it takes up to 10 quasi-Newton steps, which start from the potential's force constants and move no atom over 0.2 Å. They end once the next is predicted to change the energy by under 0.02 eV, or 0.06 after the last that is allowed, and that change is added. A saddle whose first forces reach 0.15 eV/Å (rms) is also tested by a step off it, if any step is left.", "The values leave out spin–orbit coupling.", "The remaining notes are on the crystal's structure and ground state.", "In a wide-gap oxide of Ti, V, Nb, Ta, Mo or W, the gap in r²SCAN is typically 0 to 15% below the measured edge of absorption, by our tests."], "values": {"barrier_eV": 1.23, "path_crosses_the_crystal": "in the ab plane", "hops_calculated_in_DFT": [{"between": "the split form on Mg1/Mg2 and the split form on Mg1/Mg2", "atoms_move_in_step": false, "atoms_move_by_Å": [3.01, 1.88, 1.88], "saddle_above_the_lowest_form_eV": 1.23}, {"between": "Mg1 and Mg1", "length_Å": 3.01, "saddle_above_the_lowest_form_eV": 1.41}], "energy_above_the_lowest_form_eV": {"the split form on Mg1/Mg2": 0.0, "Mg2": 0.06, "Mg1": 0.19}, "neighbours_of_the_ion_that_moves_farthest": {"at_the_limiting_saddle": "2 O at 1.85 Å", "nearest_other_atom_there": "O at 2.21 Å", "nearest_O_there_had_they_not_moved": "1.47 Å", "nearest_O_when_it_is_on_its_lattice_site": "6 at 2.07 to 2.15 Å"}, "size_correction_in_the_barrier_eV": -0.12, "by_the_learned_potential_alone": {"barrier_eV": 1.23, "energies_along_the_limiting_hop_without_size_correction_eV": [0.01, 0.74, 0.89, 1.35, 0.92, 0.75, 0.0], "limiting_hop_bows_by_Å": 0.1}}, "structure": {"cell": {"a": 5.156, "c": 14.03}, "sites": [["Mg", "4d", "1/3", "2/3", 0.0162], ["Mg", "4d", "1/3", "2/3", 0.3094], ["Ta", "4c", 0, 0, 0.1426], ["O", "6f", 0.2885, 0, 0.25], ["O", "12g", 0.0287, 0.3467, 0.9153]], "relaxed_in": "r²SCAN", "starting_structure": "a measured one from the Crystallography Open Database"}, "ground_state": {"method": "r²SCAN", "program": "dft", "energy_above_hull_meV_per_atom": 0, "magnetic_order": "none"}, "notes_on_the_results": {"notes": ["As the potential relaxes it, without DFT, the vacancy is split, with one Mg between two empty sites, Mg1 and Mg2, that lie 4.11 Å apart (that Mg has 6 O at 2.08 to 2.13 Å and 3 Ta at 3.09 Å). It is 0.10 eV higher at Mg2 and 0.10 eV higher at Mg1.", "For the lowest vacancy and 1 of the other forms, DFT's energy is that of a structure which the potential relaxed and DFT didn't, since DFT's forces on it were already small.", "On the potential's vacancy and saddle, r²SCAN found forces of 0.11 eV/Å (rms). Relaxing the saddle in r²SCAN moved atoms by up to 0.06 Å. That took 1 step for the saddle.", "Of 12 candidate hops, the potential has a finished band for 11. With no correction for the cell's size, it has the limiting hop's top at 1.35 eV. The lowest hops that this calculation left to the potential are one from the split form on Mg1/Mg2 to Mg1, of 1.88 Å along c, with its top at 0.69 eV; one from the split form on Mg1/Mg2 to Mg2, of 2.23 Å along c, at 0.89 eV; one from Mg2 to Mg1, of 2.90 Å along c, at 1.55 eV. Those with no finished band include one from Mg2 to Mg1, of 3.85 Å along ⟨2 −2 1⟩, whose roughly relaxed middle lies at 2.38 eV.", "Joining hops into one network in all three directions takes 1.40 eV, by a calculation that rests partly on structures which only the potential relaxed.", "In the supercell the potential has 1.35 eV for the saddle that limits its own easiest path, and on the same structures, with no atom moved, a second potential, PET-OMat, has 1.34 eV."]}, "run_times": {"this_property": ["The learned potential PET-MAD, relaxations and nudged elastic bands for a vacancy's hops, then single points of the smaller cell in PET-OMat (89 atoms, at least 11 paths, minima and saddles relaxed again with 269 atoms): 30 min on 16 vCPUs (AMD EPYC).", "The learned potential PET-MAD, finite-difference Hessian to precondition DFT's steps, 5 runs (89 atoms): 62 s to 2.1 min each on 4 vCPUs, summing to 8.7 min.", "r²SCAN single point, 8 runs (89 atoms, 1 k-point, charged cell): 18 to 25 s each on 4 vCPUs (AMD EPYC), summing to 2.7 min.", "Together these used 8.8 vCPU-hours."]}}